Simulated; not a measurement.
{"formula": "LaIrBN", "space_group": "P4/nmm", "property": "optical response and colour of a metal", "method": {"name": "r²SCAN", "program": "dft", "known_error": "In our tests on 21 metals, its reflectance near 633 nm missed the measured one by 4 percentage points in the median, but by 19 to 28 in copper, TiN and AuAl₂, and in an earlier test by 38 in VN."}, "notes": ["The spectrum is that of independent particles, without local fields or spin–orbit coupling. The free electrons' damping isn't calculated, but taken as 0.1 eV. The transitions between bands are smeared by 0.1 eV, and their lifetimes, which would smooth peaks and dips, are left out.", "A reflectance is a flat surface's at normal incidence, and the colour is that of its mirror reflection in daylight. They and ε are means over polarisations. The film is free-standing and has that mean ε, and the sunlight is AM1.5G. The sphere is far smaller than the wavelength, and a value for a range is a mean over photon energy.", "r²SCAN misplaces the f levels of La, so the transitions from or to them are unreliable.", "The lowest plasmon is taken as the first energy at which ε₁ rises through zero with an ε₂ under 2, or under 5 if that zero is sharp. The strongest peak of energy loss can lie far higher. Over 8 eV ε₁ often grazes zero, so the plasmon can be many eV wide, and another zero could have counted. Its energy hasn't been tested against measurement."], "structure": {"origin_choice": 2, "cell": {"a": 3.878, "c": 7.573}, "sites": [["La", "2c", 0.25, 0.25, 0.3292], ["Ir", "2a", 0.75, 0.25, 0], ["B", "2c", 0.25, 0.25, 0.8561], ["N", "2c", 0.25, 0.25, 0.6591]], "relaxed_in": "r²SCAN", "starting_structure": "a calculated one from the Open Quantum Materials Database"}, "values": {"unscreened_plasma_energy_of_free_electrons_eV": 3.4, "least_unscreened_plasma_energy_over_polarisations_eV": 3.24, "polarisation_of_plasmon_and_onset": "none, as they are those of the mean ε", "lowest_plasmon_eV": 14.71, "interband_onset_eV": null, "reflectance_percent": {"450 nm": 38, "550 nm": 38, "633 nm": 38, "650 nm": 39}, "permittivity_at_633_nm": {"ε1": 8.7, "ε2": 11}, "interband_ε2": {"0.5 eV": 5.1, "0.75 eV": 9.0, "1 eV": 8.4, "1.25 eV": 9.0, "1.5 eV": 8.6, "2 eV": 11, "3 eV": 12, "5 eV": 8.3}, "colour_CIELAB": {"L*": 68, "a*": -2, "b*": 0, "C*": 2}, "sunlight_absorbed_by_an_opaque_piece_percent": 59, "daylight_through_a_10_nm_film_percent": 35, "width_of_hyperbolic_range_eV": 0.0, "absorption_of_a_small_sphere_in_water_um2_per_um3": {"400 to 700 nm": 13, "700 to 1350 nm": 6.7}, "mean_interband_ε2_from_800_to_2500_nm": 8.0}, "ground_state": {"method": "r²SCAN", "program": "dft", "energy_above_hull_meV_per_atom": 0, "magnetic_order": "none"}, "notes_on_the_results": {"notes": ["The free electrons' plasma energy is 3.40 eV (3.5 across c and 3.2 along c). The mean ε₁ first rises through zero at 0.89 eV, but with an ε₂ of 10 that is too damped to count as a plasmon. The lowest zero that is sharp, or has little loss, is the plasmon at 14.71 eV.", "Up to 8 eV, the mean ε₂ of the transitions between bands has local peaks of 13 at 2.5 eV and 9.9 at 4.7 eV. It is already over 1 at 0.3 eV, the lowest energy that is looked at, so no onset is given. A clear window, in which it stays under 1 just above the plasmon, is looked for only where the plasmon lies under 5 eV.", "At 633 nm, depending on the polarisation, it reflects 36% across c and 44% along c, a contrast of 8 points.", "Between 0.5 and 5 eV, a small sphere of it in water absorbs with its most prominent peak at 4.17 eV, where its cross-section for each volume is 36 μm² per μm³ and ε is −0.54 + 7.5i for the polarisation that absorbs most. By 5 eV that cross-section has risen further, to 45. The sphere's plasmon needs ε₁ near −3.5 and a small ε₂.", "From 3.32 eV to 4.24 eV, ε₁ is negative for one polarisation and positive for another, and that is the widest of several such stretches. But to count as hyperbolic it has to be larger in size than ε₂ in both, and no such range is 0.05 eV wide. Within that stretch it comes nearest at 3.60 eV, where ε is 5.1 + 7.9i across c and −3.2 + 12i along c."]}, "run_times": {"this_property": ["r²SCAN single point with independent-particle optics (8 atoms, 512 k-points, 70 empty bands, k·p interpolation between the k-points): 12 min on 4 vCPUs (AMD EPYC)."]}}